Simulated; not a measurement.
{"formula": "Sc6NiRu2", "space_group": "Fmmm", "property": "Bader charges", "method": {"name": "r²SCAN, with Bader's analysis of the density", "program": "our DFT code", "known_error": "In our tests on over 100 crystals, our DFT code's and VASP's mean charges of an element differed by 0.01 e in the median, and by about 0.3 e at most, in perchlorates, where our DFT code's match a calculation with all the electrons."}, "notes": ["Sites are numbered by element in the order of the structure's list, and are given only where an element's atoms differ by 0.05 e or more.", "A Bader charge is not an oxidation state: in a salt it's usually smaller, and in an alloy it also counts how the atoms share the space.", "Our own script averages the atoms' charges, and gives any maximum of the density on a bond between two like atoms of a non-metal or metalloid to those atoms.", "Electrons between the atoms, as in an electride, count as an atom's unless the density has a maximum there.", "The remaining notes are on the crystal's structure and ground state.", "r²SCAN can give a metal moments that are too large, or that the real one lacks, and can choose the wrong order."], "values": {"mean_charges_e": {"Sc": 1.23, "Ni": -2.06, "Ru": -2.66}, "charges_of_unlike_sites_e": {"Sc1": 1.17, "Sc2": 1.26}, "mean_basin_volumes_Å3": {"Sc": 14.3, "Ni": 26.7, "Ru": 32.1}}, "structure": {"cell": {"a": 4.533, "b": 11.455, "c": 13.603}, "sites": [["Sc", "8h", 0, 0.3656, 0], ["Sc", "16m", 0, 0.1342, 0.1667], ["Ni", "4a", 0, 0, 0], ["Ru", "8i", 0, 0, 0.3347]], "relaxed_in": "r²SCAN", "starting_structure": "a calculated one from the Alexandria database"}, "ground_state": {"method": "r²SCAN", "program": "our DFT code", "energy_above_hull_meV_per_atom": 38, "magnetic_order": "ferromagnetic"}, "run_times": {"this_property": ["Our DFT code, r²SCAN single point with Bader charges (9 atoms, 640 k-points, spin-polarised): 48 s on 16 vCPUs (AMD EPYC)."]}}